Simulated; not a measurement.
{"formula": "Ba7Au2N2", "space_group": "C2/m", "property": "Mössbauer parameters", "of": {"nucleus": "197Au"}, "method": {"name": "r²SCAN", "program": "dft", "known_error": "Those of linear gold(I) were 11 to 38% too small, and those of square-planar gold(III) up to 1.9 mm/s off, most of all where the measured one is near zero. These runs use the DFT code's usual PAW data, as the ground state did."}, "notes": ["The hyperfine field rests on the calculated magnetic order, leaves out its orbital and dipolar parts, which can be as large, and isn't given as a value. It has hardly been tested at this nucleus, and may be several times off.", "Spin–orbit coupling is left out, which can move the gradients at and beside Au. In our tests it moved some heavy elements' by next to nothing, and Bi's in Bi₂Se₃ by over half.", "The gradients are those of the magnetic state, whose order, uneven filling of the orbitals or slight distortion can give a site a gradient or an asymmetry that the structure's symmetry forbids.", "The line was fitted to shifts from −1.47 to +2.45 mm/s, so one outside that range may be further off."], "caution": "The crystal's structure or ground state is in some doubt; see the notes after the results.", "values": {"sites": {"Au": {"isomer_shift_mm_per_s": null, "quadrupole_splitting_mm_per_s": -0.94, "Vzz_1e21_V_per_m2": -8.83, "asymmetry": 0.12, "Vzz_axis": "at 66° to its shortest bond (to Ba)", "contact_hyperfine_field_T": null}}}, "structure": {"cell": {"a": 9.313, "b": 13.637, "c": 7.719, "beta": 99.95}, "sites": [["Ba", "2a", 0, 0, 0], ["Ba", "4i", 0.4142, 0, 0.2012], ["Ba", "8j", 0.2257, 0.1571, 0.7206], ["Au", "4h", 0, 0.3234, 0.5], ["N", "4i", 0.265, 0, 0.8938]], "relaxed_in": "r²SCAN", "starting_structure": "a calculated one from the Alexandria database"}, "ground_state": {"method": "r²SCAN", "program": "dft", "energy_above_hull_meV_per_atom": 95, "magnetic_order": "ferromagnetic", "kind_of_order_is_decided_in_this_method": false}, "notes_on_the_results": {"notes": ["The parameters are for atoms at rest. Velocities are for the γ ray of 77.3 keV. The splitting has the sign of eQVzz, for the ground level's tabulated quadrupole moment Q of +547 mb (Stone, IAEA, INDC(NDS)-0833, 2021).", "At Au the isomer shift comes out as +8.60 mm/s.", "At Au the calculation gives a contact hyperfine field of −28.0 T, counted as positive along the crystal's net spin moment.", "By Löwdin's projections in the DFT code, Au's d orbitals hold 9.74 electrons, and dxy + dx²−y² − (dxz + dyz)/2 − dz² is 0.00, with z along the axis of Vzz. These counts move charge from anions to cations, so they compare only between sites with like neighbours, and to about 0.03 electron. A positive imbalance makes Vzz more positive, but uneven p orbitals, which aren't counted, often outweigh it.", "The isomer shift is against a source in Pt, from the density at the nucleus by a straight line that is fitted to the measured shifts of 12 sites. It misses those by nearly a fifth of their range, so the shift isn't given as a value.", "The remaining notes are on the crystal's structure and ground state.", "The magnetic order is undecided, since no order with opposed spins was tried. DFT often gives a metal weak moments that the real one lacks, so this one's may not be real."]}, "run_times": {"this_property": ["r²SCAN single point with electric field gradients (11 atoms, 432 k-points, spin-polarised): 6.1 min on 16 vCPUs (Intel Xeon).", "r²SCAN single point with electric field gradients on a coarser k-mesh as a check (11 atoms, 216 k-points, spin-polarised): 2.6 min on 16 vCPUs (Intel Xeon).", "r²SCAN single point (11 atoms, 216 k-points, spin-polarised): 5.8 min on 16 vCPUs (AMD EPYC).", "Together these used 3.9 vCPU-hours."]}}